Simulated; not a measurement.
{"material": "amorphous Al₅₄Hf₄₆ oxide", "family": "amorphous high-κ oxides", "design": {"base": "Al", "second": "Hf", "second_percent": 46, "third": null, "third_percent": 0, "fourth": null, "fourth_percent": 0, "nitrogen": 0}, "nominal_atomic_percent": {"Al": 19.78, "Hf": 16.85, "O": 63.37}, "method": "The learned potential PET-MAD-S 1.6 cooled 6 melts of about 101 atoms (starting temperature 4100 to 4500 K) at 90 to 99 K/ps, with its pressure corrected to DFT's, to 45% of their starting temperature, and then to 300 K in a few ps. r²SCAN+rVV10 then relaxed each glass's atoms and volume at 0 K. Springs kept the hot anions from pairing. So fast a quench leaves more disorder than a real glass has, and the composition may really crystallise or unmix. VASP then calculated the cells in r²SCAN+rVV10 at one k-point, without spin. A cell counts as relaxed if no force is over 0.15 eV/Å. A learned potential proposes how the ions follow a strain or a field, and directions in which it slides are pinned. That can leave one cell's modulus a fifth too high. The moduli are Voigt's averages, an upper bound. Neighbours are counted within 1.32 times the cation's usual distance to its three nearest anions, and their means are over the cations. The mean bond length averages each kind of bond's median. The formation energy is from the elements' crystals and molecules, whose runs had their own cutoff and k-meshes, with no correction. The electrons' responses are plain r²SCAN's. The spectrum is of independent electrons on a finer mesh, with the empty bands raised by HSE06's shift. Tauc's line is fitted where α is 30,000 to 200,000 per cm, and no gap is given where it ends well below the cells' lowest transitions. The index is at 633 nm, from ε∞ in a finite field, with that spectrum's dispersion.", "check_against_measurements": {"summary": "Against measurements on dense films and bulk glasses of oxides and oxynitrides, this method's mean error, and its root-mean-square error in a change, were: density 1% low and 5% (45 cases); Young's modulus 18% low and 21% (29 cases); index 1% high and 3% (34 cases); dielectric constant κ 3% low and 37% (76 cases); Tauc gap 13% low and 23% (31 cases, and 1 with no value). Over amorphous materials of all sorts, they were 1% high and 2% for 50 bond lengths, and 1% high and 13% for 53 coordination numbers. No formation energy or thermal conductivity was compared.", "properties": {"density": {"bar": "met", "least_change_taken_as_resolved": "12%"}, "Young's modulus": {"bar": "missed, with an error in a change of 21% (23% among films), against a bar of 11% and 64% for predicting no change", "least_change_taken_as_resolved": "26%"}, "refractive index": {"bar": "missed, with an error in a change of 4.1% among films, against a bar of 3.5% and 19% for predicting no change", "least_change_taken_as_resolved": "7%"}, "dielectric constant κ": {"bar": "missed, with an error in a change of 37% (45% among films), against a bar of 15% and 90% for predicting no change", "least_change_taken_as_resolved": "57%"}, "Tauc gap": {"bar": "missed, with an error in a change of 23%, against a bar of 9% and 39% for predicting no change", "least_change_taken_as_resolved": "26%"}, "mean bond length": {"bar": "missed, with an error in a change of 2.7% among films, against a bar of 2% and 22% for predicting no change", "least_change_taken_as_resolved": "4%"}, "mean coordination number": {"bar": "missed, with an error in a change of 13% (15% among films), against a bar of 10% and 69% for predicting no change", "least_change_taken_as_resolved": "17%"}}}, "density_g_per_cm3": {"mean": 6.616, "standard_error": 0.07, "cells": 6}, "youngs_modulus_gpa": {"mean": 156.749, "standard_error": 3.657, "cells": 6}, "refractive_index": {"mean": 1.905, "standard_error": 0.011, "cells": 4}, "static_dielectric_constant": {"mean": 13.756, "standard_error": 0.639, "cells": 4}, "tauc_gap_ev": {"mean": 5.782, "standard_error": 0.042, "cells": 4}, "mean_coordination": {"mean": 5.541, "standard_error": 0.049, "cells": 6}, "mean_bond_length_angstrom": {"mean": 1.976, "standard_error": 0.004, "cells": 6}, "formation_energy_ev_per_atom": {"mean": -3.469, "standard_error": 0.005, "cells": 6}, "reuss_lower_bound_on_youngs_modulus_gpa": 138.83, "neighbours": {"Al": {"O": {"number": 4.733, "median_distance_angstrom": 1.82}}, "Hf": {"O": {"number": 6.49, "median_distance_angstrom": 2.109}}, "O": {"Al": {"number": 1.479, "median_distance_angstrom": 1.82}, "Hf": {"number": 1.724, "median_distance_angstrom": 2.109}}}, "spectrum": {"note": "Near and below the gap it includes the defect states that so fast a quench leaves.", "photon_energy_ev": [4.8, 5.3, 5.8, 6.3, 6.8, 7.3, 7.8, 8.3, 8.8], "epsilon_2": [0.0, 0.0, 0.031, 0.267, 0.842, 1.896, 2.805, 3.527, 3.736]}, "notes_on_the_results": {"remarks": ["HSE06's highest filled and lowest empty levels at Γ, which may be a defect's, lie 5.59, 5.58, 5.72, 5.77 eV apart in the cells. It puts the six levels on each side of the gap 1.16 eV further apart, on average, than r²SCAN does.", "Tauc's line is fitted to the cells' mean r²SCAN spectrum of independent electrons, raised by that much, where α is 30,000 to 200,000 cm⁻¹. α first reaches 10,000 cm⁻¹ at 6.05 eV and 100,000 cm⁻¹ at 6.75 eV.", "The cells' own indices are 1.878, 1.903, 1.906, 1.932, and those cells' mean density is 6.644 g/cm³."]}, "run_times": ["melt and quench on the learned potential PET-MAD-S 1.6 (with VASP's single points, to correct its pressure), 6 runs (101 atoms): 4,055 to 6,193 s each on 4 vCPUs (AMD EPYC, Intel Xeon).", "r²SCAN+rVV10 relaxation in VASP, 6 runs (101 atoms): 301 to 980 s each on 16 vCPUs (AMD EPYC).", "r²SCAN response to a field in VASP, 4 runs (101 atoms): 1,013 to 2,770 s each on 16 vCPUs (AMD EPYC, Intel Xeon).", "r²SCAN+rVV10 force constants in VASP, 4 runs (101 atoms): 649 to 679 s each on 16 vCPUs (AMD EPYC).", "r²SCAN+rVV10 elastic constants in VASP, 6 runs (101 atoms): 771 to 1,378 s each on 16 vCPUs (AMD EPYC).", "HSE06 levels in VASP, 4 runs (101 atoms): 131 to 300 s each on 16 vCPUs (AMD EPYC).", "r²SCAN optical spectrum in VASP, 4 runs (101 atoms): 551 to 977 s each on 16 vCPUs (AMD EPYC)."]}